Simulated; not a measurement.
{"formula": "Ba2UTiTe7", "space_group": "Pnma", "property": "electric field gradients and quadrupole couplings", "method": {"name": "r²SCAN+rVV10", "program": "dft", "known_error": "In our tests on 74 crystals, none a known magnet or with a U, 83 quadrupole couplings lay typically 10% from the measured ones, but small ones can be far off, and in four salts with nearly degenerate d orbitals Fe's Mössbauer splittings were mostly 1.6 to 3 times too large."}, "notes": ["The gradients are for atoms at rest. Vzz is the tensor's principal value of largest size. A coupling is the size of eQVzz/h, for the isotope's tabulated quadrupole moment Q (Stone, IAEA, INDC(NDS)-0833, 2021). A site's number counts its element's sites in the structure's order.", "Spin–orbit coupling is left out, which can move the gradients at and beside U and Te. In our tests it moved some heavy elements' by next to nothing, and Bi's in Bi₂Se₃ by over half.", "The gradients are those of the magnetic state, whose order, uneven filling of the orbitals or slight distortion can give a site a gradient or an asymmetry that the structure's symmetry forbids. Where it makes a site's atoms differ, the largest is given. An NQR line leaves out the hyperfine field of that order, which would split it.", "The remaining notes are on the crystal's structure and ground state.", "A partly filled 5f shell has several states in r²SCAN, and a calculation can end in one that is up to 0.1 eV per atom above the lowest, with another gap and another ranking of the magnetic orders. In our tests, r²SCAN's volumes for metals with moments on uranium ran from 4% too small to 7% too large.", "DFT can miss strong correlation in the 5f bands of uranium, so the real states at the Fermi level may be quite different.", "r²SCAN+rVV10 can give a metal moments that are too large, or that the real one lacks, and can choose the wrong order."], "caution": "Some of these results are doubtful; see the notes after them.", "structure": {"cell": {"a": 12.619, "b": 6.185, "c": 18.762}, "sites": [["Ba", "4c", 0.0554, 0.25, 0.2254], ["Ba", "4c", 0.174, 0.25, 0.5591], ["U", "4c", 0.2076, 0.25, 0.8758], ["Ti", "4a", 0, 0, 0], ["Te", "4c", 0.178, 0.25, 0.0413], ["Te", "4c", 0.3624, 0.25, 0.4169], ["Te", "4c", 0.4591, 0.25, 0.6233], ["Te", "8d", 0.0794, 0.5004, 0.3991], ["Te", "8d", 0.1914, 0.0007, 0.7313]], "relaxed_in": "r²SCAN+rVV10", "starting_structure": "a calculated one from the Materials Project"}, "values": {"sites": {"Ba1": {"Vzz_1e21_V_per_m2": -4.93, "asymmetry": 0.14, "isotope": "137Ba", "quadrupole_coupling_size_MHz": 28.1, "highest_NQR_line_MHz": 14.1}, "Ba2": {"Vzz_1e21_V_per_m2": -4.96, "asymmetry": 0.33, "isotope": "137Ba", "quadrupole_coupling_size_MHz": 28.3, "highest_NQR_line_MHz": 14.4}, "U": {"Vzz_1e21_V_per_m2": null}, "Ti": {"Vzz_1e21_V_per_m2": -3.45, "asymmetry": 0.21, "Vzz_axis": "towards a neighbouring Ti", "isotope": "49Ti", "quadrupole_coupling_size_MHz": 20.6, "highest_NQR_line_MHz": 4.4}, "Te1": {"Vzz_1e21_V_per_m2": 9.14, "asymmetry": 0.58}, "Te2": {"Vzz_1e21_V_per_m2": -15.0, "asymmetry": 0.0}, "Te3": {"Vzz_1e21_V_per_m2": 8.61, "asymmetry": 0.53}, "Te4": {"Vzz_1e21_V_per_m2": 60.9, "asymmetry": 0.09}, "Te5": {"Vzz_1e21_V_per_m2": 60.2, "asymmetry": 0.14}}}, "ground_state": {"method": "r²SCAN+rVV10", "program": "dft", "energy_above_hull_meV_per_atom": 0, "magnetic_order": "ferromagnetic", "kind_of_order_is_decided_in_this_method": false}, "notes_on_the_results": {"notes": ["In 10²¹ V/m², Vzz comes out as +8.51 (asymmetry 0.89) at U. That isn't given as a value, since the f shell may be partly filled, and this calculation can't be relied on for which of its orbitals are filled.", "At Ti, a coarser mesh of k-points changes the gradient by 12%.", "At Ba1, Ba2, Te1, Te2, Te3, Te4 and Te5, a coarser mesh of k-points may change the gradient by up to a quarter, or by 0.04 × 10²¹ V/m² where it is small.", "Where the asymmetry is near 1, Vzz's sign and axis say little.", "The remaining notes are on the crystal's structure and ground state.", "The ground state's moments on uranium are the spins alone, without the orbital moments that spin–orbit coupling brings. The real moments on uranium, and their order, may be quite different, and in many such metals they vanish.", "The magnetic order is undecided, since the lowest states are too close to rank with confidence."]}, "run_times": {"this_property": ["r²SCAN+rVV10 single point with electric field gradients, 2 runs (44 atoms, spin-polarised): 12 min (48 k-points) and 14 min (72 k-points) on 16 vCPUs (Intel Xeon)."]}}